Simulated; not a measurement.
{"formula": "Sr3Al2Si3", "space_group": "Cmcm", "property": "optical response and colour of a metal", "method": {"name": "r²SCAN", "program": "dft", "known_error": "In our tests on 21 metals, its reflectance near 633 nm missed the measured one by 4 percentage points in the median, but by 19 to 28 in copper, TiN and AuAl₂, and in an earlier test by 38 in VN."}, "notes": ["The spectrum is that of independent particles, without local fields or spin–orbit coupling. The free electrons' damping isn't calculated, but taken as 0.1 eV. The transitions between bands are smeared by 0.1 eV, and their lifetimes, which would smooth peaks and dips, are left out.", "A reflectance is a flat surface's at normal incidence, and the colour is that of its mirror reflection in daylight. They and ε are means over polarisations. The film is free-standing and has that mean ε, and the sunlight is AM1.5G. The sphere is far smaller than the wavelength, and a value for a range is a mean over photon energy.", "The lowest plasmon is taken as the first energy at which ε₁ rises through zero with an ε₂ under 2, or under 5 if that zero is sharp. The strongest peak of energy loss can lie far higher."], "values": {"unscreened_plasma_energy_of_free_electrons_eV": 2.62, "least_unscreened_plasma_energy_over_polarisations_eV": 1.86, "polarisation_of_plasmon_and_onset": "along a", "lowest_plasmon_eV": 1.42, "interband_onset_eV": null, "width_of_clear_window_above_plasmon_eV": 0.0, "reflectance_percent": {"450 nm": 41, "550 nm": 43, "633 nm": 41, "650 nm": 41}, "permittivity_at_633_nm": {"ε1": 7.3, "ε2": 13}, "interband_ε2": {"0.5 eV": 30, "0.75 eV": 25, "1 eV": 14, "1.25 eV": 9.0, "1.5 eV": 8.4, "2 eV": 13, "3 eV": 12, "5 eV": 6.6}, "colour_CIELAB": {"L*": 71, "a*": -2, "b*": 0, "C*": 2}, "sunlight_absorbed_by_an_opaque_piece_percent": 56, "daylight_through_a_10_nm_film_percent": 32, "width_of_hyperbolic_range_eV": 0.0, "absorption_of_a_small_sphere_in_water_um2_per_um3": {"400 to 700 nm": 14, "700 to 1350 nm": 8.9}, "mean_interband_ε2_from_800_to_2500_nm": 17}, "structure": {"cell": {"a": 4.391, "b": 11.898, "c": 15.77}, "sites": [["Sr", "4c", 0, 0.03, 0.25], ["Sr", "8f", 0, 0.3379, 0.0997], ["Al", "8f", 0, 0.3741, 0.6178], ["Si", "4c", 0, 0.7458, 0.25], ["Si", "8f", 0, 0.0728, 0.0502]], "relaxed_in": "r²SCAN", "starting_structure": "a calculated one from the Alexandria database"}, "ground_state": {"method": "r²SCAN", "program": "dft", "energy_above_hull_meV_per_atom": 102, "magnetic_order": "none"}, "notes_on_the_results": {"notes": ["The free electrons' plasma energy is 2.62 eV (3.4 along a, 2.4 along b and 1.9 along c). The plasmon is given for light polarised along a, where the crystal conducts best. With the transitions between bands, the lowest plasmon lies at 1.42 eV, where that polarisation's ε₁ rises through zero and ε₂, with the free electrons' part, is 4.3. With such a loss a zero counts only if its width is under a fifth of its energy, and this one's width is 0.24 eV, which depends on the assumed damping. By axis, the lowest plasmons are: 1.42 eV along a, none under 8 eV (a zero at 0.99 eV is too damped) along b and none under 8 eV (a zero at 0.32 eV is too damped) along c.", "Up to 8 eV, the mean ε₂ of the transitions between bands has a local peak of 14 at 2.2 eV. For light polarised along a, the ε₂ of the transitions between bands is already over 1 at 0.3 eV, the lowest energy that is looked at, so no onset is given. It is over 1 at the plasmon, so no clear window, in which it would stay under 1, opens there.", "At 633 nm, by axis, ε is 7.0 + 11i along a, 8.8 + 12i along b and 6.0 + 17i along c. Depending on the polarisation, it reflects 37% along a, 40% along b and 47% along c, a contrast of 10 points.", "Between 0.5 and 5 eV, a small sphere of it in water absorbs with its most prominent peak at 1.34 eV, where its cross-section for each volume is 14 μm² per μm³ and ε is −2.8 + 5.0i for the polarisation that absorbs most. By 5 eV that cross-section has risen further, to 78. The sphere's plasmon needs ε₁ near −3.5 and a small ε₂.", "From 3.23 eV to 3.93 eV, ε₁ is negative for one polarisation and positive for another, and that is the widest of several such stretches. But to count as hyperbolic it has to be larger in size than ε₂ in both, and no such range is 0.05 eV wide. Within that stretch it comes nearest at 3.73 eV, where ε is −1.2 + 13i along a, 1.1 + 11i along b and −0.65 + 10i along c."]}, "run_times": {"this_property": ["r²SCAN single point with independent-particle optics (16 atoms, 160 k-points, 40-point k-mesh for the optics, 194 bands, k·p interpolation between the k-points): 89 s on 16 vCPUs (Intel Xeon)."]}}